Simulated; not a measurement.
{"formula": "V6RuGe", "space_group": "Pm-3", "property": "optical response and colour of a metal", "method": {"name": "r²SCAN", "program": "dft", "known_error": "In our tests on 21 metals, its reflectance near 633 nm missed the measured one by 4 percentage points in the median, but by 19 to 28 in copper, TiN and AuAl₂, and in an earlier test by 38 in VN."}, "notes": ["The spectrum is that of independent particles, without local fields or spin–orbit coupling. The free electrons' damping isn't calculated, but taken as 0.1 eV. The transitions between bands are smeared by 0.1 eV, and their lifetimes, which would smooth peaks and dips, are left out.", "A reflectance is a flat surface's at normal incidence, and the colour is that of its mirror reflection in daylight. They and ε are means over polarisations. The film is free-standing and has that mean ε, and the sunlight is AM1.5G. The sphere is far smaller than the wavelength, and a value for a range is a mean over photon energy. The dip is the lowest clear local minimum from 390 to 750 nm, and its place is only rough.", "The lowest plasmon is taken as the first energy at which ε₁ rises through zero with an ε₂ under 2, or under 5 if that zero is sharp. The strongest peak of energy loss can lie far higher. Over 8 eV ε₁ often grazes zero, so the plasmon can be many eV wide, and another zero could have counted. Its energy hasn't been tested against measurement."], "values": {"unscreened_plasma_energy_of_free_electrons_eV": 3.1, "lowest_plasmon_eV": 21.98, "interband_onset_eV": null, "reflectance_percent": {"450 nm": 60, "550 nm": 64, "633 nm": 64, "650 nm": 66}, "permittivity_at_633_nm": {"ε1": -6.8, "ε2": 29}, "dip_in_reflectance": {"wavelength_nm": 400, "reflectance_percent": 55}, "interband_ε2": {"0.5 eV": 118, "0.75 eV": 71, "1 eV": 64, "1.25 eV": 62, "1.5 eV": 48, "2 eV": 29, "3 eV": 19, "5 eV": 11}, "plasmonic_quality_−ε1/ε2_at_633_nm": 0.23, "colour_CIELAB": {"L*": 84, "a*": -2, "b*": 3, "C*": 4}, "sunlight_absorbed_by_an_opaque_piece_percent": 33, "daylight_through_a_10_nm_film_percent": 13, "absorption_of_a_small_sphere_in_water_um2_per_um3": {"400 to 700 nm": 11, "700 to 1350 nm": 2.7}, "mean_interband_ε2_from_800_to_2500_nm": 68}, "structure": {"cell": {"a": 4.738}, "sites": [["V", "6f", 0.2471, 0, 0.5], ["Ru", "1a", 0, 0, 0], ["Ge", "1b", 0.5, 0.5, 0.5]], "relaxed_in": "r²SCAN", "starting_structure": "a calculated one, made by putting other elements into a structure from the Materials Project or the Crystallography Open Database and relaxing it with the learned potential PET-OMat"}, "ground_state": {"method": "r²SCAN", "program": "dft", "energy_above_hull_meV_per_atom": 31, "magnetic_order": "none"}, "notes_on_the_results": {"notes": ["The mean ε₁ first rises through zero at 0.77 eV, but with an ε₂ of 71 that is too damped to count as a plasmon. The lowest zero that is sharp, or has little loss, is the plasmon at 21.98 eV.", "The mean ε₂ of the transitions between bands is already over 1 at 0.3 eV, the lowest energy that is looked at, so no onset is given. A clear window, in which it stays under 1 just above the plasmon, is looked for only where the plasmon lies under 5 eV.", "The absorption of a small sphere of it in water has no strong, clear peak between 0.5 and 5 eV, but rises to 48 μm² per μm³ by 5 eV. The sphere's plasmon needs ε₁ near −3.5 and a small ε₂."]}, "run_times": {"this_property": ["r²SCAN single point with independent-particle optics (8 atoms, 9×9×9 k-mesh, 124 bands, k·p interpolation between the k-points): 50 s on 4 vCPUs (AMD EPYC)."]}}